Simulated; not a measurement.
{"formula": "LiH", "space_group": "Fm-3m", "property": "relaxed structure and ground state", "method": {"name": "rVV10", "program": "VASP 6.6.1", "in_general": "The crystal is relaxed with density functional theory in VASP, a plane-wave PAW code, using rVV10, a nonlocal van der Waals functional, with spin. DFT starts from a learned potential's guess (PET-MAD or PET-OMat) where that lies near the starting structure, and from the starting structure too where the guess goes far. A few collinear magnetic orders are tried wherever a moment survives, and the relaxation keeps the starting symmetry unless such an order lowers it. All this is at 0 K, for perfectly ordered crystals, without zero-point energy, spin–orbit coupling or a Hubbard U. VASP gives the energies, forces and stresses, and our own optimiser moves the atoms and the cell, with the stress corrected for the finite cutoff."}, "values": {"volume_Å3_per_atom": 8.0, "density_g_per_cm3": 0.83, "formation_energy_eV_per_atom": -0.487, "band_gap_eV": 3.19, "least_direct_gap_eV": 3.19, "magnetic_order": "none"}, "structure": {"cell": {"a": 4}, "sites": [["Li", "4a", 0, 0, 0], ["H", "4b", 0.5, 0.5, 0.5]], "relaxed_in": "rVV10", "starting_structure": "a measured one, of the deuterated compound, from the Crystallography Open Database", "before_relaxation": {"space_group": "Fm-3m", "cell": {"a": 4.074}, "sites": [["Li", "4a", 0, 0, 0], ["H", "4b", 0.5, 0.5, 0.5]]}}, "measured": ["Measured at an unlisted temperature: a = 4.074 Å (Wu et al., Acta Crystallographica B, 2007; COD 2102764). That crystal had deuterium in place of hydrogen. The relaxed volume is 5.3% smaller."], "notes_on_the_results": {"notes": ["Relaxed LiH: space group Fm-3m, 2 atoms in the primitive cell, 8.00 Å³ per atom, 0.83 g/cm³", "Neighbours: Li has 6 H at 2.00 Å [LiH₆ octahedron]. H has 6 Li at 2.00 Å. The shortest Li–Li distance is 2.83 Å.", "Formation energy: −0.487 eV per atom, from bcc Li (space group Im-3m) and H₂ molecules.", "Magnetism: no moments survive from a start with parallel spins.", "Band gap (rVV10): 3.19 eV, direct, at X."]}, "run_times": {"this_calculation": ["VASP, rVV10 single point, 2 runs (2 atoms): 6 s (11×11×11 k-mesh) and 11 s (7×7×7 k-mesh, spin-polarised, light settings) on 16 vCPUs (AMD EPYC).", "The learned potential PET-OMat, finite-difference Hessian to precondition DFT's relaxation (2 atoms): 8 s on 4 vCPUs (AMD EPYC).", "VASP, rVV10 relaxation (2 atoms, 7×7×7 k-mesh, 3 steps): 20 s on 16 vCPUs (AMD EPYC).", "VASP, rVV10 single point with band energies (2 atoms, 8×8×8 k-mesh, bands at 145 k-points): 11 s on 16 vCPUs (AMD EPYC).", "Together these used 13 vCPU-minutes."]}}